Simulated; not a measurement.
{"formula": "Ca2In2Ga", "space_group": "C2/m", "property": "plasma frequency and Fermi velocity", "method": {"name": "r²SCAN", "program": "The DFT code and BoltzTraP2 26.3.1", "known_error": "In our tests on 28 metals, its plasma frequencies missed the measured ones by 13% in the median and were mostly too high, most of all in the magnets Fe and FeSn, at 1.7 and 2.6 times the measured."}, "notes": ["BoltzTraP2 interpolated the bands from 614 irreducible k-points. The sums over the Fermi surface are at 300 K, without spin–orbit coupling. The plasma frequency is Drude's, unscreened. All electrons are taken to have one mean free path λ, which isn't calculated. Correlations that make electrons heavier are left out."], "values": {"plasma_frequency_eV": 3.08, "rms_fermi_velocity_1e5_m_per_s": 5.9, "resistivity_times_mean_free_path_1e-16_ohm_m2": 31.6, "lowest_plasma_frequency_eV": 2.05, "highest_plasma_frequency_eV": 4.17, "resistivity_times_mean_free_path_along_best_axis_1e-16_ohm_m2": 17.2, "resistivity_times_mean_free_path_along_worst_axis_1e-16_ohm_m2": 70.7}, "structure": {"cell": {"a": 11.346, "b": 4.558, "c": 11.558, "beta": 116.24}, "sites": [["Ca", "4i", 0.0028, 0, 0.3291], ["Ca", "4i", 0.1861, 0, 0.1135], ["In", "4i", 0.3485, 0, 0.4477], ["In", "4i", 0.4717, 0, 0.1135], ["Ga", "4i", 0.29, 0, 0.6682]], "relaxed_in": "r²SCAN", "starting_structure": "a calculated one from the Alexandria database"}, "ground_state": {"method": "r²SCAN", "program": "dft", "energy_above_hull_meV_per_atom": 39, "magnetic_order": "none"}, "notes_on_the_results": {"notes": ["The plasma frequency is 4.17 eV along b, 2.62 at 5° from [101] and 2.05 at 4° from [10−1], with a root mean square of 3.08. On their own k-mesh, these sums have 0.28 states per eV and atom at the Fermi level.", "The resistivity times λ is 17.2 × 10⁻¹⁶ Ω m² along b, 43.7 at 2° from [101] and 70.7 along [10−1], with a harmonic mean of 31.6."]}, "run_times": {"this_property": ["r²SCAN single point with band energies, 5 runs (10 atoms, 200 k-points): from 15 s (bands at 82 k-points) to 31 s (bands at 320 k-points) on 16 vCPUs (AMD EPYC), summing to 2.0 min.", "BoltzTraP2, band interpolation and Boltzmann transport, 3 runs (10 atoms, 6 bands): from 3 s (82 irreducible k-points) to 4 s (614 irreducible k-points) on 4 vCPUs (Intel Xeon), summing to 10 s.", "Together these used 33 vCPU-minutes."]}}